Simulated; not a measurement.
{"formula": "Bi2WO4(TeO3)2", "space_group": "C2/c", "property": "point defect", "of": {"defect": "N on O's site", "site": ["O", "8f", 0.2186, -0.0024, 0.4499]}, "method": {"name": "HSE06 supercell at one k-point, with the atoms held where r²SCAN+rVV10 left them after a search in PBEsol, and corrected for its size", "program": "VASP 6.6.1, with our DFT code for the band gap and the permittivities, and pydefect 0.10.1 for the correction"}, "notes": ["Only the nearest neighbours are listed, so longer bonds may be left out.", "In such a compound of Bi and W, HSE06's gap may be too wide as well as too narrow, and the levels' depths err with it.", "The remaining notes are on the crystal's structure and ground state.", "Without spin–orbit coupling, a wide gap in r²SCAN+rVV10 of an oxide of Bi is typically within about 10% of the measured edge of absorption.", "With spin–orbit coupling a gap in r²SCAN+rVV10 is usually too narrow, so it needn't be nearer the real one than the gap without."], "caution": "Some of these results are doubtful; see the notes after them.", "values": {"host_band_gap_eV": 3.9, "stable_charges": null, "transition_levels": [{"charges": "+3/+2", "above_valence_band_eV": 0.54, "below_conduction_band_eV": 3.37}, {"charges": "+2/-1", "above_valence_band_eV": null, "below_conduction_band_eV": null}]}, "structure": {"cell": {"a": 12.478, "b": 5.584, "c": 12.224, "beta": 91.19}, "sites": [["Bi", "8f", 0.0921, 0.2443, 0.0463], ["W", "4e", 0, 0.8142, 0.25], ["Te", "8f", 0.1928, 0.2682, 0.3581], ["O", "8f", 0.0021, 0.0961, 0.8998], ["O", "8f", 0.0761, 0.3942, 0.4383], ["O", "8f", 0.1101, 0.3849, 0.7409], ["O", "8f", 0.1156, 0.1096, 0.2453], ["O", "8f", 0.2186, -0.0024, 0.4499]], "relaxed_in": "r²SCAN+rVV10", "starting_structure": "a calculated one from the Materials Project"}, "ground_state": {"method": "r²SCAN+rVV10", "program": "our DFT code", "energy_above_hull_meV_per_atom": 0, "magnetic_order": "none"}, "notes_on_the_results": {"notes": ["Charges from +3 to −1 were calculated, in a supercell of 90 atoms whose images lie 10.4 Å apart. There, at one mean-value k-point, away from Γ, VASP relaxed 17 defect structures with PBEsol, and then, with r²SCAN+rVV10, the best at each charge that the defect held. A relaxation stops, often at its first step in the second functional, once it is predicted to gain under 4 meV more in the first or 8 meV in the second, and that gain is counted. One that runs out of steps may have up to 50 meV left. The size correction (after Kumagai and Oba) uses a static permittivity of 17 to 32 by axis. Of three sites it is on the one that is lowest at a charge of −1, by 0.01 and 0.10 eV in PBEsol. Its other charges were started only there, and on another site its levels may differ. Of the five sites that O has, only three were calculated.", "VASP then ran HSE06 on six of the defect's structures and on the perfect cell, with the atoms held. Those are the states that were stable in r²SCAN or might become so, and the hybrid hasn't tested any other charge. The valence-band top is the perfect cell's highest level, moved by r²SCAN's step from its k-point to the true top, and the gap of 3.9 eV is HSE06's by our DFT code. These values leave out spin–orbit coupling, which narrows the ground state's gap by 0.27 eV.", "The study in r²SCAN has these doubts. The closed shell at a charge of +1 came out unstable beside a stable open one, from whose structure it wasn't started. So a lower form or spin of it may have been missed, and its energy and levels aren't settled. The hybrid ran only on its structures, so a level beside a charge of +1 isn't settled here either.", "As the Fermi level rises through the gap, the defect's charge seems to go from +3 to +2, then −1. (+3/+2) lies 0.54 eV above the valence-band top and 3.37 eV below the conduction-band bottom. (+2/−1) isn't settled, and came out 1.41 eV above the valence-band top and 2.50 eV below the conduction-band bottom. It takes more than one electron at once (negative U), and there the charge +1 lies 0.13 eV higher and 0 lies 0.31 eV higher.", "Counting from the valence-band top, the study from r²SCAN+rVV10's energies, in the same gap, has (+3/+2) at 0.46 eV; (+2/−1) at 1.32 eV. Not all of that study's levels are settled.", "At a charge of −1, it has 1 Te at 1.93 Å and 1 Bi at 2.30 Å, where O had 1 Te at 1.90 Å and 1 Bi at 2.40 Å. At a charge of +2, with one unpaired electron and 68% of the atoms' spin on one N, it has 1 O at 1.33 Å, where O had 1 Te at 1.90 Å and 1 Bi at 2.40 Å (of which 1 Bi is now 2.64 Å away and 1 Te is now 2.16 Å away), and lies 0.7 Å off the site, and one O atom has moved 0.8 Å towards the defect's site. At a charge of +3, it has 1 O at 1.24 Å, where O had 1 Te at 1.90 Å and 1 Bi at 2.40 Å (of which 1 Bi is now 2.81 Å away and 1 Te is now 2.20 Å away), and lies 0.9 Å off the site, and one O atom has moved 1.0 Å towards the defect's site.", "At a charge of 0, HSE06 leaves a force of 0.8 eV/Å, net of any in the perfect cell, on an atom of a localised state that misses being stable by 0.31 eV, so that state might gain up to some tenths of an eV by relaxing.", "The remaining notes are on the crystal's structure and ground state.", "The ground state's band edges weren't searched for again with spin–orbit coupling, so its gap with that may be too wide."], "on_the_method": {"known_error": "Only two deep acceptors' levels were checked, which were 0.06 and 0.13 eV deeper than measured."}}, "run_times": {"this_property": ["Our DFT code, r²SCAN single point (30 atoms, 24 k-points): 17 s on 4 vCPUs (AMD EPYC).", "Our DFT code, r²SCAN single point (30 atoms, 108 k-points): 17 s on 16 vCPUs (AMD EPYC).", "Our DFT code, r²SCAN single point with band energies, 2 runs (30 atoms, 24 k-points): 10 s (bands at 44 k-points) and 10 s (bands at 12 k-points) on 16 vCPUs (AMD EPYC).", "Our DFT code, HSE06 single point with band energies (30 atoms, 24 k-points, bands at 1 k-point): 2.9 min on 16 vCPUs (AMD EPYC).", "Our DFT code, r²SCAN single point with band energies (30 atoms, 60 k-points, bands at 4 k-points): 19 s on 16 vCPUs (Intel Xeon).", "Our DFT code, r²SCAN DFPT Γ-point phonons, permittivity and Born charges with their ground state (30 atoms, 24 k-points, further k-points of its own for the field's response): 1.8 min on 16 vCPUs (Intel Xeon).", "pydefect, finite-size charge corrections, 30 runs: 2 to 4 s each on 4 vCPUs, summing to 72 s.", "Its runs, timed or not, include those on the perfect crystal, and the semilocal search for the defect's structures."]}}